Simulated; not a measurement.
{"material": "amorphous Sb₃₉Te₆₁", "nominal_atomic_percent": {"Sb": 39.0, "Te": 61.0}, "how_its_cells_were_made": "A learned potential (a NEP) cooled 6 melts of about 100 atoms (starting temperature 1200 K) at 2.1 to 6.3 K/ps, under 0.3 GPa, and another, PET-MAD, annealed them. VASP, in r²SCAN+rVV10 without spin, then relaxed each glass's atoms and volume at 0 K. The melts were cooled under a load, which was chosen to bring six trial glasses near their measured densities. So fast a quench leaves more disorder than a real glass has, and the composition may really crystallise or unmix.", "cell": "Number 4 of 6. One cell's values scatter about the glass's.", "atoms_in_the_cell": {"Sb": 40, "Te": 62}, "structure": {"method": "A learned potential's quench, last relaxed in r²SCAN+rVV10 by our DFT code.", "cubic_cell_side_angstrom": 15.361, "positions_angstrom": {"Sb": [[6.73, 1.04, 15.13], [14.02, 2.33, 13.97], [6.76, 5.13, 2.61], [2.23, 1.01, 8.71], [2.95, 12.98, 3.15], [0.48, 10.53, 1.79], [12.4, 3.73, 7.97], [0.95, 5.55, 0.08], [2.42, 5.48, 9.24], [10.02, 7.15, 2.9], [5.42, 11.03, 6.53], [10.8, 0.63, 4.86], [1.8, 13.86, 10.31], [2.94, 9.7, 10.29], [3.85, 2.37, 2.42], [11.99, 5.88, 14.08], [10.79, 10.33, 12.45], [14.07, 10.9, 10.32], [14.31, 12.95, 14.28], [6.85, 14.84, 8.11], [8.26, 0.09, 11.51], [10.56, 14.4, 14.62], [0.44, 2.94, 3.75], [5.16, 9.21, 12.16], [14.26, 5.59, 2.18], [13.27, 8.87, 4.2], [7.57, 10.45, 14.76], [7.13, 11.5, 10.8], [13.45, 0.16, 10.3], [7.27, 6.12, 13.94], [11.81, 7.32, 9.42], [3.7, 8.66, 0.55], [7.26, 9.77, 3.63], [14.87, 14.64, 5.29], [8.82, 4.95, 10.26], [9.63, 13.21, 2.41], [3.99, 5.32, 5.37], [13.71, 10.64, 6.52], [4.97, 1.23, 9.66], [4.8, 3.19, 12.0]], "Te": [[4.11, 0.91, 13.67], [7.64, 13.78, 13.72], [9.2, 13.27, 9.9], [8.71, 7.37, 11.84], [11.9, 6.54, 4.91], [12.66, 7.59, 0.9], [5.13, 3.55, 0.17], [2.83, 14.45, 6.74], [11.5, 4.25, 10.79], [0.1, 9.34, 8.31], [13.92, 6.17, 7.88], [4.51, 6.6, 13.13], [6.07, 2.87, 4.17], [5.13, 8.45, 7.75], [0.92, 8.76, 14.92], [0.37, 7.5, 3.76], [2.69, 7.61, 6.59], [0.81, 12.02, 4.82], [0.78, 0.21, 2.92], [7.01, 8.31, 1.2], [9.45, 0.56, 1.45], [13.55, 2.32, 5.3], [14.58, 13.57, 8.58], [4.33, 14.13, 11.88], [3.59, 10.06, 3.02], [1.76, 12.82, 0.57], [14.61, 5.4, 13.12], [1.98, 3.44, 6.13], [0.26, 15.29, 12.19], [13.29, 15.28, 0.23], [12.09, 3.52, 0.31], [11.56, 10.08, 8.3], [3.4, 5.78, 2.67], [13.16, 8.86, 12.34], [10.59, 1.13, 12.72], [8.73, 1.89, 8.27], [1.19, 11.21, 11.99], [8.05, 3.52, 13.27], [2.08, 3.4, 11.3], [10.08, 10.05, 3.62], [8.55, 14.07, 4.86], [12.16, 12.86, 12.26], [7.62, 6.99, 4.71], [7.05, 12.28, 1.54], [10.38, 10.28, 15.22], [13.25, 11.47, 1.08], [5.68, 3.49, 7.92], [5.33, 14.97, 5.67], [9.5, 4.11, 2.77], [12.42, 13.5, 4.59], [8.2, 11.02, 6.91], [5.25, 5.55, 9.79], [9.59, 6.36, 7.89], [5.15, 15.2, 1.89], [1.04, 2.61, 0.06], [1.51, 7.39, 11.09], [4.28, 10.92, 14.26], [11.01, 0.33, 7.71], [8.04, 9.34, 9.17], [9.26, 3.3, 5.48], [14.56, 2.62, 9.43], [5.01, 12.39, 9.04]]}}, "density": {"method": "The volume that VASP's r²SCAN+rVV10 gave after the learned potential's quench.", "known_error": "It was about 4% under the measured density in 32 chalcogenide glasses and films.", "g_per_cm3": 5.86}, "thermal_conductivity": {"method": "Calculated by the harmonic theory of Allen and Feldman, in r²SCAN+rVV10 without spin, by our plane-wave PAW DFT code. That relaxed the cell's atoms again at its volume, to 0.003 eV/Å, and found its force constants by perturbation theory, at 300 eV and Γ. They were interpolated to 4×4×4 wavevectors. The long-ranged forces of the Born charges are left out in this cell, where the filled and empty levels at that k-point, which may be a defect's, lie within 0.5 eV, and the levels there are smeared by 0.05 eV. A mode's diffusivity sums its couplings to the others by the heat flux, and we gave that sum's delta function a Gaussian's standard deviation of 0.25 meV, which is four spacings of the lower half of the modes. The modes have Bose–Einstein statistics, and the structure is frozen at every temperature. Anharmonicity, the long free paths of sound waves, any electrons' heat and a film's interfaces are left out.", "known_error": "It usually reads low, and it failed its check on changes. For about 35 chalcogenide glasses and films at room temperature, it gave a median of about 0.75 of the measured value, and 0.6 to 1.15 for eight in ten. Most bulk selenides read about 0.7, as did Ge₂Sb₂Te₅, the best-measured film, while one laboratory's films and two Te-rich glasses mostly read high. It followed the changes among bulk Ge–Ga–Se glasses, but among like tellurides it did worse than assuming none. Other temperatures are unchecked, and many such glasses soften or crystallise below 600 K.", "at_300_k_w_per_m_k": 0.155, "along_x_y_and_z_at_300_k_w_per_m_k": [0.157, 0.169, 0.139], "by_temperature_w_per_m_k": {"100 K": 0.145, "150 K": 0.151, "200 K": 0.153, "250 K": 0.154, "300 K": 0.155, "400 K": 0.156, "500 K": 0.156, "600 K": 0.156}}, "notes_on_the_results": {"remarks": ["6 of the 6 melts showed Bragg peaks at first, and ended amorphous only when cooled again, faster."]}, "run_times": ["r²SCAN+rVV10 relaxation, perturbation theory and Allen–Feldman sums in our DFT code (102 atoms): 3,099 s on 16 vCPUs (AMD EPYC)."]}